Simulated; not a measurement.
{"formula": "SiO2", "space_group": "P6/mcc", "property": "Bader charges", "method": {"name": "r²SCAN, with Bader's analysis of the density", "program": "our DFT code", "known_error": "In our tests on over 100 crystals, our DFT code's and VASP's mean charges of an element differed by 0.01 e in the median, and by about 0.3 e at most, in perchlorates, where our DFT code's match a calculation with all the electrons."}, "notes": ["A Bader charge is not an oxidation state: in a salt it's usually smaller, and in an alloy it also counts how the atoms share the space.", "Our own script averages the atoms' charges, and gives any maximum of the density on a bond between two like atoms of a non-metal or metalloid to those atoms.", "The remaining notes are on the crystal's structure and ground state.", "The gap in r²SCAN is typically 20 to 30% too narrow, by our tests."], "caution": "The crystal's structure or ground state is in some doubt; see the notes after the results.", "structure": {"cell": {"a": 13.808, "c": 8.553}, "sites": [["Si", "24m", 0.1229, 0.4558, 0.1874], ["O", "12j", 0.3669, 0, 0.25], ["O", "12k", 0.2096, 0.4192, 0.25], ["O", "12k", 0.4202, 0.8404, 0.25], ["O", "12l", 0.1223, 0.4564, 0]], "relaxed_in": "r²SCAN", "starting_structure": "a calculated one from the Materials Project"}, "values": {"mean_charges_e": {"Si": 3.37, "O": -1.69}, "mean_basin_volumes_Å3": {"Si": 2.7, "O": 18.6}}, "ground_state": {"method": "r²SCAN", "program": "our DFT code", "energy_above_hull_meV_per_atom": 21, "magnetic_order": "none"}, "notes_on_the_results": {"notes": ["The basins leave out 32% of the cell, where the density is under 0.001 electrons per bohr³.", "The remaining notes are on the crystal's structure and ground state.", "The crystal lies 21 meV per atom above another structure of this formula, a measured one (COD 9005017) in space group P3_221."]}, "run_times": {"this_property": ["Our DFT code, r²SCAN single point with Bader charges (72 atoms, 45 k-points): 40 s on 16 vCPUs (AMD EPYC)."]}}